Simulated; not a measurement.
{"formula": "Sr2InNbO6", "space_group": "P2_1/c", "property": "quasiparticle band gap", "method": {"name": "G₀W₀ from r²SCAN, without phonons or spin–orbit coupling, but for the values that name the coupling", "program": "dft", "known_error": "In our tests on 47 oxides of early transition metals, G₀W₀ from r²SCAN was nearly always too wide: by 0.3 eV on average against ten band gaps, and by 1.2 against 37 edges of absorption. With Ti, V or Cr that is probably partly because our basis is incomplete."}, "notes": ["For the gap with spin–orbit coupling, each band edge is moved as the coupling moves it in r²SCAN.", "Excitons absorb light below this gap: by some tens of meV in a covalent semiconductor, by up to several tenths of an eV in an oxide, and by 1 to 4 eV where molecular ions or separate groups, such as NO₂⁻ or VO₄³⁻, hold them.", "The DFT code gives the quasiparticle levels, and our own scripts extrapolate them in plane waves and k-points and interpolate them onto a denser mesh of k-points.", "Coordinates of k are in the reciprocal axes of the conventional cell."], "caution": "The crystal's structure or ground state is in some doubt; see the notes after the results.", "structure": {"cell": {"a": 5.734, "b": 5.769, "c": 9.947, "beta": 125.29}, "sites": [["Sr", "4e", 0.2435, 0.0303, 0.7496], ["In", "2a", 0, 0, 0], ["Nb", "2d", 0.5, 0, 0.5], ["O", "4e", 0.1909, 0.206, 0.4646], ["O", "4e", 0.2579, 0.7257, 0.4623], ["O", "4e", 0.33, 0.0162, 0.2605]], "relaxed_in": "r²SCAN", "starting_structure": "a measured one from the Crystallography Open Database"}, "values": {"band_gap_eV": 5.75, "gap_type": "indirect", "valence_top_at": "near k = (0.3, 0.28, −0.35)", "conduction_bottom_at": "Γ", "least_direct_gap_eV": 5.88, "least_direct_gap_at": "Γ", "numerical_error_eV": 0.07, "quasiparticle_weight_at_valence_top": 0.76, "quasiparticle_weight_at_conduction_bottom": 0.8, "gap_between_the_same_states_in_r²SCAN_eV": 4.22, "gap_between_the_same_states_with_bare_exchange_eV": 14.6, "band_gap_with_spin_orbit_eV": 5.75, "least_direct_gap_with_spin_orbit_eV": 5.87}, "ground_state": {"method": "r²SCAN", "program": "dft", "energy_above_hull_meV_per_atom": 0, "band_gap_eV": 4.22, "magnetic_order": "none"}, "notes_on_the_results": {"notes": ["On 24 k-points, with the screening and the empty bands cut off at 100 eV, G₀W₀'s gap is an unconverged 5.53 eV. Extrapolating the mesh, from 8 and 24 points, changes that by 0.00 eV. Extrapolating the basis, by runs with harder PAW files and cutoffs of up to 260 eV on a coarser mesh, and by a remainder that is fitted to higher cutoffs in small cells, changes it by +0.22 eV. An edge lies between the mesh's points, where the correction is interpolated. The numerical error is about ±0.07 eV, mostly from the basis.", "Spin–orbit coupling changes r²SCAN's gap by under 0.02 eV.", "The remaining notes are on the crystal's structure and ground state.", "Learned potentials relaxed some other structures of this formula and put them higher, and DFT didn't calculate them, so one may still be lower."]}, "run_times": {"this_property": ["G₀W₀@r²SCAN quasiparticle energies with their ground state, 4 runs (20 atoms): from 12 s (2 k-points, 692 bands, 100 eV screening cutoff) to 50 s (2 k-points, 1,383 bands, 165 eV screening cutoff) on 4 vCPUs (AMD EPYC), summing to 2.0 min.", "G₀W₀@r²SCAN quasiparticle energies with their ground state, 2 runs (20 atoms): 29 s (24 k-points, 692 bands, 100 eV screening cutoff) and 36 s (2 k-points, 2,647 bands, 260 eV screening cutoff) on 16 vCPUs (AMD EPYC).", "r²SCAN single point with band energies, 2 runs (20 atoms, 36 k-points): 9 s (bands at 1 k-point) and 12 s (bands at 8 k-points) on 4 vCPUs (AMD EPYC).", "r²SCAN+SOC single point with band energies (20 atoms, 36 k-points, with a search for the band edges over many further k-points): 22 s on 16 vCPUs (AMD EPYC).", "Together these used 32 vCPU-minutes."]}}